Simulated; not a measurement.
{"formula": "Ba8PdO2", "space_group": "C2/m", "property": "plasma frequency and Fermi velocity", "method": {"name": "r²SCAN+rVV10", "program": "The DFT code and BoltzTraP2 26.3.1", "known_error": "In our tests on 28 metals, its plasma frequencies missed the measured ones by 13% in the median and were mostly too high, most of all in the magnets Fe and FeSn, at 1.7 and 2.6 times the measured."}, "notes": ["BoltzTraP2 interpolated the bands from 320 irreducible k-points. The sums over the Fermi surface are at 300 K, without spin–orbit coupling. The plasma frequency is Drude's, unscreened. All electrons are taken to have one mean free path λ, which isn't calculated. Correlations that make electrons heavier are left out.", "These are the figures of the magnetic order that is given, and can change much with that order.", "The remaining notes are on the crystal's structure and ground state.", "r²SCAN+rVV10 can give a metal moments that are too large, or that the real one lacks, and can choose the wrong order."], "caution": "The crystal's structure or ground state is in some doubt; see the notes after the results.", "values": {"plasma_frequency_eV": 1.4, "rms_fermi_velocity_1e5_m_per_s": 2.47, "resistivity_times_mean_free_path_1e-16_ohm_m2": 66.1, "lowest_plasma_frequency_eV": 1.16, "highest_plasma_frequency_eV": 1.7, "resistivity_times_mean_free_path_along_best_axis_1e-16_ohm_m2": 47.6, "resistivity_times_mean_free_path_along_worst_axis_1e-16_ohm_m2": 98.3, "spin_polarisation_of_current_percent": -25}, "structure": {"cell": {"a": 14.477, "b": 10.159, "c": 7.391, "beta": 92.34}, "sites": [["Ba", "4i", 0.1668, 0, 0.3078], ["Ba", "4i", 0.3575, 0, 0.7336], ["Ba", "8j", 0.1102, 0.1979, 0.7675], ["Pd", "2a", 0, 0, 0], ["O", "4i", 0.1936, 0, 0.6512]], "relaxed_in": "r²SCAN+rVV10", "starting_structure": "a calculated one from the Alexandria database"}, "ground_state": {"method": "r²SCAN+rVV10", "program": "dft", "energy_above_hull_meV_per_atom": 21, "magnetic_order": "ferromagnetic", "kind_of_order_is_decided_in_this_method": false}, "notes_on_the_results": {"notes": ["The plasma frequency is 1.70 eV at 13° from a, 1.30 along b and 1.16 at 13° from the normal to the ab plane, with a root mean square of 1.40.", "The resistivity times λ is 47.6 × 10⁻¹⁶ Ω m² at 12° from a, 70.4 along b and 98.3 at 12° from the normal to the ab plane, with a harmonic mean of 66.1.", "The mean plasma frequency is 0.86 eV for the majority spin and 1.11 eV for the minority spin, which add in squares. In these sums the two spins have 0.27 and 0.34 states per eV and atom, with root-mean-square velocities of 2.28 and 2.60 × 10⁵ m/s. With one relaxation time, the current's spin polarisation is 25%, in favour of the minority spin.", "The remaining notes are on the crystal's structure and ground state.", "The magnetic order is undecided, since no order with opposed spins was tried."]}, "run_times": {"this_property": ["r²SCAN+rVV10 single point with band energies, 5 runs (11 atoms, 192 k-points, spin-polarised): from 79 s (bands at 48 k-points) to 2.0 min (bands at 320 k-points) on 16 vCPUs (AMD EPYC), summing to 8.3 min.", "BoltzTraP2, band interpolation and Boltzmann transport, 3 runs (11 atoms): from 3 s (12 bands, 48 irreducible k-points) to 6 s (13 bands, 320 irreducible k-points) on 4 vCPUs (Intel Xeon), summing to 12 s.", "Together these used 2.2 vCPU-hours."]}}